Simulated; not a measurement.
{"formula": "NaSmTiO4", "space_group": "P4/nmm", "property": "electronic permittivity and Born charges", "method": {"name": "HSE06 perturbation theory, with the ions held, on the structure from r²SCAN", "program": "our DFT code", "known_error": "In our tests of HSE06 on 19 crystals without moments, the electronic permittivity was typically 2% from the measured one, and at worst 35% too low, but no tested crystal had 4f in the core."}, "notes": ["The indices and the reflectance, at normal incidence, hold well below the gap and above the vibrations, and the polarisability is by Clausius and Mossotti's relation. A single permittivity is a mean over directions, and the single index and the reflectance follow from the mean electronic permittivity. The principal indices are listed lowest first, and the birefringence is their spread.", "Tensors have x along a and y in the plane of a and b, and a Born tensor is that of the atom at its site's listed position, with a row for each direction of the field. An element's sites are numbered in the structure's order.", "The structure's stability wasn't tested in HSE06.", "The remaining notes are on the crystal's structure and ground state.", "Sm is calculated as trivalent, with its 4f electrons held in the core, so their moment and levels are left out. Its PAW file is pslibrary's, regenerated with an added f projector that was set by agreement with VASP.", "Sm's empty 4f level may really lie below the conduction band, and narrow the gap.", "The gap in r²SCAN is usually too narrow, unless a real 4f level lies inside it."], "values": {"electronic_permittivity": 3.89, "refractive_index": 1.97, "principal_refractive_indices": [1.931, 1.993, 1.993], "birefringence": 0.062, "reflectance_below_the_gap": 0.107, "electronic_polarisability_Å3_per_formula_unit": 10.4, "electronic_permittivity_tensor": [[3.97, 0, 0], [0, 3.97, 0], [0, 0, 3.73]], "born_charges_e": [{"site": "Na", "mean": 1.23, "tensor": [[1.08, 0, 0], [0, 1.08, 0], [0, 0, 1.52]]}, {"site": "Sm", "mean": 3.56, "tensor": [[3.61, 0, 0], [0, 3.61, 0], [0, 0, 3.46]]}, {"site": "Ti", "mean": 4.89, "tensor": [[5.33, 0, 0], [0, 5.33, 0], [0, 0, 4.0]]}, {"site": "O1", "mean": -2.41, "tensor": [[-2.39, 0, 0], [0, -2.39, 0], [0, 0, -2.45]]}, {"site": "O2", "mean": -1.99, "tensor": [[-1.22, 0, 0], [0, -1.22, 0], [0, 0, -3.54]]}, {"site": "O3", "mean": -2.64, "tensor": [[-1.99, 0, 0], [0, -4.44, 0], [0, 0, -1.49]]}]}, "structure": {"origin_choice": 2, "cell": {"a": 3.703, "c": 12.916}, "sites": [["Na", "2c", 0.25, 0.25, 0.0824], ["Sm", "2c", 0.25, 0.25, 0.3927], ["Ti", "2c", 0.25, 0.25, 0.7698], ["O", "2c", 0.25, 0.25, 0.5687], ["O", "2c", 0.25, 0.25, 0.9053], ["O", "4f", 0.75, 0.25, 0.2687]], "relaxed_in": "r²SCAN", "starting_structure": "a calculated one from the Materials Project"}, "ground_state": {"method": "r²SCAN", "program": "our DFT code", "energy_above_hull_meV_per_atom": 9, "magnetic_order_without_4f_moments": "none"}, "notes_on_the_results": {"notes": ["The field's first k-mesh was too coarse, so HSE06's response is from a finer one."]}, "run_times": {"this_property": ["Our DFT code, HSE06 single point (14 atoms, 16 k-points): 20 s on 16 vCPUs (AMD EPYC).", "Our DFT code, HSE06 DFPT permittivity and Born charges with their ground state, 2 runs (14 atoms): 2.6 min (16 k-points) and 5.2 min (50 k-points) on 16 vCPUs (AMD EPYC).", "Together these used 2.2 vCPU-hours."]}}